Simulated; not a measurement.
{"material": "amorphous Ho₀.₇Hf₀.₃O₁.₆₅ on 4H-SiC", "family": "amorphous insulators on GaN and silicon carbide", "design": {"channel": "4H-SiC", "host": "Ho", "guest": "Hf", "share": 0.3, "nitrogen": 0}, "what": "one periodic stack of amorphous Ho₀.₇Hf₀.₃O₁.₆₅ and 4H-SiC(0001), with two interfaces", "formula": "Hf10Ho24C120H24O68Si120", "method": "Quenched from the melt with the learned potential PET-MAD, and partly relaxed in r²SCAN (our DFT code) with the channel's inner planes held. The barriers use this stack's line-up, HSE06 edges for the channel, and dielectric-dependent PBE0 edges for the vibrating glass. The channel is two mirrored halves, whose backs are capped with hydrogen and face each other across a gap.", "check_against_measurements": {"summary": "Barriers for holes were compared with 18 photoemission values from three groups, mostly of simple oxides on GaN. A change of insulator within one group's values was 0.63 eV off, against 1.03 eV for predicting no change, but among the metal oxides alone it was hardly better than predicting no change. Barriers for electrons failed the same check (1.6 eV off, no better than no change), and oxynitrides, the interface's own dipole and the other properties are unchecked.", "properties": {"barrier for holes": {"bar": "missed, with an error in a change of 0.63 eV, where 0.5 was allowed and predicting no change gives 1.03", "least_change_taken_as_resolved": "0.65 eV"}}, "failed": {"barrier for electrons": "an error in a change of 1.63 eV, against a bar of 0.50 and 1.60 for predicting no change"}}, "known_limit": "Against 12 measured cases on GaN and SiC, ten of this method's conduction edges were within about 0.8 eV, as often high as low. MgO's was about 3 eV too low, and that of an oxide of Al and Ti 1.5 eV too high. So a change in the barrier for electrons between insulators was no better than predicting none. Where our DFT code holds a lanthanide's 4f shell in the core, it uses pslibrary's PAW files with an added f projector. That projector was set by agreement with VASP, so a repeat in VASP isn't wholly independent.", "caveats": ["The learned potential treated Ho as Y. DFT has Ho with its 4f shell in the core, so the edges leave out any 4f levels.", "By our own rule, a cell is partly crystallised if its cations' strongest Bragg peak is over half a perfect crystal's. Glassy ones have 0.15 to 0.4 of it, and some lie between.", "The hybrid's gaps of these glasses can miss those of real films by about 2 eV either way. Silica's is 9.9 eV against a measured 8.9 (Afanas'ev and Stesmans, 2000), and MgO's barriers on GaN are 2.3 eV for holes and 0.1 for electrons, against a measured 1.2 and 2.8 (Supardan and colleagues, 2019)."], "quench_ps": 13.8, "partly_crystallised": false, "strongest_bragg_peak_of_the_cations": 0.329, "barriers_ev": {"electrons": 0.666, "holes": 2.004}, "r2scan_gap_at_one_k_point_ev": 0.454, "largest_force_left_ev_angstrom": 0.202, "structure_from_learned_potential": {"lattice_angstrom": [[9.228, 5.328, 0.0], [-9.228, 5.328, 0.0], [0.0, 0.0, 44.841]], "sites_fractional": [["Si", 0.9985, 0.4988, 0.6082], ["Si", 0.166, 0.8326, 0.6102], ["Si", 0.0026, 0.9994, 0.6123], ["Si", 0.1658, 0.3335, 0.6109], ["Si", 0.3321, 0.6669, 0.6101], ["Si", 0.3329, 0.1667, 0.6121], ["Si", 0.4944, 0.4995, 0.6122], ["Si", 0.6642, 0.8345, 0.6125], ["Si", 0.501, 0.0036, 0.6099], ["Si", 0.6648, 0.3324, 0.6105], ["Si", 0.8297, 0.6618, 0.6134], ["Si", 0.8326, 0.1652, 0.6122], ["C", 0.1661, 0.6663, 0.5961], ["C", 0.3325, 0.0002, 0.5966], ["C", 0.166, 0.1665, 0.5973], ["C", 0.3317, 0.5005, 0.5965], ["C", 0.4993, 0.8342, 0.5967], ["C", 0.4988, 0.3347, 0.5973], ["C", 0.6649, 0.6664, 0.5987], ["C", 0.8338, 0.9991, 0.598], ["C", 0.6685, 0.1682, 0.5966], ["C", 0.8311, 0.4994, 0.5966], ["C", 0.9967, 0.8301, 0.5977], ["C", 0.9979, 0.3312, 0.5969], ["Si", 0.1665, 0.6665, 0.5544], ["Si", 0.3331, 0.0003, 0.555], ["Si", 0.1665, 0.1664, 0.5554], ["Si", 0.3335, 0.5, 0.5549], ["Si", 0.5001, 0.8334, 0.555], ["Si", 0.4995, 0.3336, 0.5554], ["Si", 0.6666, 0.6668, 0.556], ["Si", 0.8335, 0.9997, 0.5557], ["Si", 0.6671, 0.1669, 0.5549], ["Si", 0.8331, 0.5001, 0.5548], ["Si", 0.9988, 0.8327, 0.5555], ["Si", 0.9993, 0.3326, 0.5549], ["C", 0.1667, 0.5, 0.5411], ["C", 0.3333, 0.8333, 0.5411], ["C", 0.1667, 1.0, 0.5411], ["C", 0.3333, 0.3333, 0.5411], ["C", 0.5, 0.6667, 0.5411], ["C", 0.5, 0.1667, 0.5411], ["C", 0.6667, 0.5, 0.5411], ["C", 0.8333, 0.8333, 0.5411], ["C", 0.6667, 1.0, 0.5411], ["C", 0.8333, 0.3333, 0.5411], ["C", 0.0, 0.6667, 0.5411], ["C", 0.0, 0.1667, 0.5411], ["Si", 0.1667, 0.5, 0.4988], ["Si", 0.3333, 0.8333, 0.4988], ["Si", 0.1667, 1.0, 0.4988], ["Si", 0.3333, 0.3333, 0.4988], ["Si", 0.5, 0.6667, 0.4988], ["Si", 0.5, 0.1667, 0.4988], ["Si", 0.6667, 0.5, 0.4988], ["Si", 0.8333, 0.8333, 0.4988], ["Si", 0.6667, 1.0, 0.4988], ["Si", 0.8333, 0.3333, 0.4988], ["Si", 0.0, 0.6667, 0.4988], ["Si", 0.0, 0.1667, 0.4988], ["C", 0.1667, 0.6667, 0.4848], ["C", 0.3333, 0.0, 0.4848], ["C", 0.1667, 0.1667, 0.4848], ["C", 0.3333, 0.5, 0.4848], ["C", 0.5, 0.8333, 0.4848], ["C", 0.5, 0.3333, 0.4848], ["C", 0.6667, 0.6667, 0.4848], ["C", 0.8333, 0.0, 0.4848], ["C", 0.6667, 0.1667, 0.4848], ["C", 0.8333, 0.5, 0.4848], ["C", 0.0, 0.8333, 0.4848], ["C", 0.0, 0.3333, 0.4848], ["Si", 0.1667, 0.6667, 0.4427], ["Si", 0.3333, 0.0, 0.4427], ["Si", 0.1667, 0.1667, 0.4427], ["Si", 0.3333, 0.5, 0.4427], ["Si", 0.5, 0.8333, 0.4427], ["Si", 0.5, 0.3333, 0.4427], ["Si", 0.6667, 0.6667, 0.4427], ["Si", 0.8333, 0.0, 0.4427], ["Si", 0.6667, 0.1667, 0.4427], ["Si", 0.8333, 0.5, 0.4427], ["Si", 0.0, 0.8333, 0.4427], ["Si", 0.0, 0.3333, 0.4427], ["C", 1.0, 0.5, 0.4288], ["C", 0.1667, 0.8333, 0.4288], ["C", 0.0, 0.0, 0.4288], ["C", 0.1667, 0.3333, 0.4288], ["C", 0.3333, 0.6667, 0.4288], ["C", 0.3333, 0.1667, 0.4288], ["C", 0.5, 0.5, 0.4288], ["C", 0.6667, 0.8333, 0.4288], ["C", 0.5, 1.0, 0.4288], ["C", 0.6667, 0.3333, 0.4288], ["C", 0.8333, 0.6667, 0.4288], ["C", 0.8333, 0.1667, 0.4288], ["Si", 1.0, 0.5, 0.3865], ["Si", 0.1667, 0.8333, 0.3865], ["Si", 0.0, 0.0, 0.3865], ["Si", 0.1667, 0.3333, 0.3865], ["Si", 0.3333, 0.6667, 0.3865], ["Si", 0.3333, 0.1667, 0.3865], ["Si", 0.5, 0.5, 0.3865], ["Si", 0.6667, 0.8333, 0.3865], ["Si", 0.5, 1.0, 0.3865], ["Si", 0.6667, 0.3333, 0.3865], ["Si", 0.8333, 0.6667, 0.3865], ["Si", 0.8333, 0.1667, 0.3865], ["C", 0.1667, 0.6667, 0.3725], ["C", 0.3333, 0.0, 0.3725], ["C", 0.1667, 0.1667, 0.3725], ["C", 0.3333, 0.5, 0.3725], ["C", 0.5, 0.8333, 0.3725], ["C", 0.5, 0.3333, 0.3725], ["C", 0.6667, 0.6667, 0.3725], ["C", 0.8333, 0.0, 0.3725], ["C", 0.6667, 0.1667, 0.3725], ["C", 0.8333, 0.5, 0.3725], ["C", 0.0, 0.8333, 0.3725], ["C", 0.0, 0.3333, 0.3725], ["H", 0.1667, 0.6667, 0.3486], ["H", 0.3333, 0.0, 0.3486], ["H", 0.1667, 0.1667, 0.3486], ["H", 0.3333, 0.5, 0.3486], ["H", 0.5, 0.8333, 0.3486], ["H", 0.5, 0.3333, 0.3486], ["H", 0.6667, 0.6667, 0.3486], ["H", 0.8333, 0.0, 0.3486], ["H", 0.6667, 0.1667, 0.3486], ["H", 0.8333, 0.5, 0.3486], ["H", 0.0, 0.8333, 0.3486], ["H", 0.0, 0.3333, 0.3486], ["Si", 0.0003, 0.5029, 0.0011], ["Si", 0.1677, 0.8357, 0.0008], ["Si", 0.0091, 0.0028, 0.0025], ["Si", 0.1635, 0.3334, 0.9988], ["Si", 0.333, 0.6685, 0.998], ["Si", 0.3379, 0.1774, 0.9995], ["Si", 0.5068, 0.5034, 0.9973], ["Si", 0.6701, 0.836, 0.9981], ["Si", 0.4968, 0.004, 0.9977], ["Si", 0.674, 0.3353, 0.9981], ["Si", 0.8387, 0.6739, 0.9998], ["Si", 0.8319, 0.157, 0.0002], ["C", 0.1695, 0.6685, 0.0139], ["C", 0.3336, 0.0049, 0.0134], ["C", 0.1709, 0.1737, 0.0147], ["C", 0.3356, 0.5017, 0.0115], ["C", 0.5007, 0.8359, 0.0116], ["C", 0.5079, 0.339, 0.013], ["C", 0.6681, 0.6697, 0.013], ["C", 0.8359, 0.9964, 0.0148], ["C", 0.6673, 0.1655, 0.0126], ["C", 0.835, 0.5034, 0.014], ["C", 0.0038, 0.8346, 0.0155], ["C", 0.997, 0.3321, 0.0134], ["Si", 0.1675, 0.667, 0.0562], ["Si", 0.3336, 0.0012, 0.0557], ["Si", 0.1678, 0.1685, 0.0564], ["Si", 0.3341, 0.5004, 0.055], ["Si", 0.5001, 0.8337, 0.0551], ["Si", 0.5018, 0.3348, 0.0554], ["Si", 0.6665, 0.6671, 0.0555], ["Si", 0.8332, 0.9988, 0.0564], ["Si", 0.6663, 0.1664, 0.0554], ["Si", 0.833, 0.5003, 0.056], ["Si", 0.0005, 0.8332, 0.0568], ["Si", 0.9993, 0.3327, 0.0559], ["C", 0.1667, 0.5, 0.0701], ["C", 0.3333, 0.8333, 0.0701], ["C", 0.1667, 1.0, 0.0701], ["C", 0.3333, 0.3333, 0.0701], ["C", 0.5, 0.6667, 0.0701], ["C", 0.5, 0.1667, 0.0701], ["C", 0.6667, 0.5, 0.0701], ["C", 0.8333, 0.8333, 0.0701], ["C", 0.6667, 1.0, 0.0701], ["C", 0.8333, 0.3333, 0.0701], ["C", 0.0, 0.6667, 0.0701], ["C", 0.0, 0.1667, 0.0701], ["Si", 0.1667, 0.5, 0.1123], ["Si", 0.3333, 0.8333, 0.1123], ["Si", 0.1667, 1.0, 0.1123], ["Si", 0.3333, 0.3333, 0.1123], ["Si", 0.5, 0.6667, 0.1123], ["Si", 0.5, 0.1667, 0.1123], ["Si", 0.6667, 0.5, 0.1123], ["Si", 0.8333, 0.8333, 0.1123], ["Si", 0.6667, 1.0, 0.1123], ["Si", 0.8333, 0.3333, 0.1123], ["Si", 0.0, 0.6667, 0.1123], ["Si", 0.0, 0.1667, 0.1123], ["C", 0.1667, 0.6667, 0.1264], ["C", 0.3333, 0.0, 0.1264], ["C", 0.1667, 0.1667, 0.1264], ["C", 0.3333, 0.5, 0.1264], ["C", 0.5, 0.8333, 0.1264], ["C", 0.5, 0.3333, 0.1264], ["C", 0.6667, 0.6667, 0.1264], ["C", 0.8333, 0.0, 0.1264], ["C", 0.6667, 0.1667, 0.1264], ["C", 0.8333, 0.5, 0.1264], ["C", 0.0, 0.8333, 0.1264], ["C", 0.0, 0.3333, 0.1264], ["Si", 0.1667, 0.6667, 0.1685], ["Si", 0.3333, 0.0, 0.1685], ["Si", 0.1667, 0.1667, 0.1685], ["Si", 0.3333, 0.5, 0.1685], ["Si", 0.5, 0.8333, 0.1685], ["Si", 0.5, 0.3333, 0.1685], ["Si", 0.6667, 0.6667, 0.1685], ["Si", 0.8333, 0.0, 0.1685], ["Si", 0.6667, 0.1667, 0.1685], ["Si", 0.8333, 0.5, 0.1685], ["Si", 0.0, 0.8333, 0.1685], ["Si", 0.0, 0.3333, 0.1685], ["C", 1.0, 0.5, 0.1824], ["C", 0.1667, 0.8333, 0.1824], ["C", 0.0, 0.0, 0.1824], ["C", 0.1667, 0.3333, 0.1824], ["C", 0.3333, 0.6667, 0.1824], ["C", 0.3333, 0.1667, 0.1824], ["C", 0.5, 0.5, 0.1824], ["C", 0.6667, 0.8333, 0.1824], ["C", 0.5, 1.0, 0.1824], ["C", 0.6667, 0.3333, 0.1824], ["C", 0.8333, 0.6667, 0.1824], ["C", 0.8333, 0.1667, 0.1824], ["Si", 1.0, 0.5, 0.2246], ["Si", 0.1667, 0.8333, 0.2246], ["Si", 0.0, 0.0, 0.2246], ["Si", 0.1667, 0.3333, 0.2246], ["Si", 0.3333, 0.6667, 0.2246], ["Si", 0.3333, 0.1667, 0.2246], ["Si", 0.5, 0.5, 0.2246], ["Si", 0.6667, 0.8333, 0.2246], ["Si", 0.5, 1.0, 0.2246], ["Si", 0.6667, 0.3333, 0.2246], ["Si", 0.8333, 0.6667, 0.2246], ["Si", 0.8333, 0.1667, 0.2246], ["C", 0.1667, 0.6667, 0.2387], ["C", 0.3333, 0.0, 0.2387], ["C", 0.1667, 0.1667, 0.2387], ["C", 0.3333, 0.5, 0.2387], ["C", 0.5, 0.8333, 0.2387], ["C", 0.5, 0.3333, 0.2387], ["C", 0.6667, 0.6667, 0.2387], ["C", 0.8333, 0.0, 0.2387], ["C", 0.6667, 0.1667, 0.2387], ["C", 0.8333, 0.5, 0.2387], ["C", 0.0, 0.8333, 0.2387], ["C", 0.0, 0.3333, 0.2387], ["H", 0.1667, 0.6667, 0.2625], ["H", 0.3333, 0.0, 0.2625], ["H", 0.1667, 0.1667, 0.2625], ["H", 0.3333, 0.5, 0.2625], ["H", 0.5, 0.8333, 0.2625], ["H", 0.5, 0.3333, 0.2625], ["H", 0.6667, 0.6667, 0.2625], ["H", 0.8333, 0.0, 0.2625], ["H", 0.6667, 0.1667, 0.2625], ["H", 0.8333, 0.5, 0.2625], ["H", 0.0, 0.8333, 0.2625], ["H", 0.0, 0.3333, 0.2625], ["O", 0.1675, 0.3467, 0.6465], ["O", 0.2354, 0.0759, 0.7274], ["O", 0.5163, 0.509, 0.96], ["Ho", 0.9974, 0.4979, 0.8704], ["Ho", 0.6167, 0.4623, 0.68], ["Ho", 0.8475, 0.9884, 0.6794], ["Ho", 0.1162, 0.1627, 0.8777], ["O", 0.1424, 0.3937, 0.7547], ["O", 0.786, 0.8216, 0.9053], ["O", 0.3382, 0.8957, 0.6974], ["O", 0.916, 0.7756, 0.7946], ["O", 0.9472, 0.459, 0.8219], ["O", 0.9551, 0.1462, 0.9103], ["O", 0.7, 0.4882, 0.7847], ["O", 0.6482, 0.0001, 0.7005], ["O", 0.1456, 0.9914, 0.8493], ["Ho", 0.204, 0.9952, 0.6804], ["Hf", 0.6202, 0.2113, 0.8833], ["O", 0.0047, 0.5113, 0.9643], ["O", 0.3238, 0.6691, 0.96], ["O", 0.8284, 0.3265, 0.8962], ["Ho", 0.4231, 0.0302, 0.7387], ["O", 0.8472, 0.6879, 0.9639], ["Ho", 0.8912, 0.7255, 0.7414], ["O", 0.6202, 0.4044, 0.8908], ["Hf", 0.286, 0.4847, 0.6787], ["Ho", 0.0179, 0.6298, 0.675], ["O", 0.4763, 0.4954, 0.8221], ["Hf", 0.1653, 0.2196, 0.7379], ["O", 0.6098, 0.7389, 0.7849], ["Ho", 0.7326, 0.3082, 0.8003], ["O", 0.0025, 0.0847, 0.7683], ["O", 0.6302, 0.006, 0.8939], ["O", 0.954, 0.632, 0.907], ["Ho", 0.5266, 0.359, 0.7507], ["O", 0.4994, 0.6814, 0.8963], ["Ho", 0.7087, 0.2192, 0.6822], ["O", 0.5335, 0.8479, 0.8394], ["O", 0.5401, 0.188, 0.7716], ["Ho", 0.8086, 0.0646, 0.7483], ["O", 0.0191, 0.6131, 0.7544], ["O", 0.3041, 0.3535, 0.8936], ["Hf", 0.6753, 0.8673, 0.8718], ["O", 0.3133, 0.8873, 0.8068], ["Ho", 0.0191, 0.0158, 0.8133], ["Ho", 0.2538, 0.4101, 0.801], ["Hf", 0.4712, 0.8523, 0.6753], ["O", 0.6569, 0.8445, 0.6489], ["O", 0.6582, 0.5713, 0.725], ["Ho", 0.5029, 0.4999, 0.8705], ["O", 0.7219, 0.6823, 0.8524], ["O", 0.6955, 0.3423, 0.9615], ["O", 0.5122, 0.0125, 0.6459], ["O", 0.3227, 0.365, 0.707], ["Ho", 0.9525, 0.8053, 0.8765], ["O", 0.6658, 0.3339, 0.6467], ["O", 0.4066, 0.1004, 0.891], ["O", 0.3308, 0.1601, 0.6476], ["O", 0.1341, 0.5203, 0.6968], ["Ho", 0.0856, 0.6756, 0.8029], ["O", 0.4509, 0.6745, 0.6966], ["Ho", 0.3077, 0.9239, 0.8575], ["O", 0.8327, 0.1282, 0.964], ["Ho", 0.3229, 0.4783, 0.9327], ["Ho", 0.5725, 0.7233, 0.7361], ["O", 0.8539, 0.438, 0.7004], ["O", 0.1654, 0.8294, 0.9639], ["O", 0.0101, 0.9962, 0.6487], ["Hf", 0.6872, 0.6386, 0.8089], ["O", 0.1325, 0.5046, 0.9103], ["O", 0.8202, 0.6346, 0.6495], ["O", 0.3418, 0.196, 0.9637], ["Hf", 0.888, 0.9748, 0.9365], ["Hf", 0.4516, 0.8152, 0.7993], ["O", 0.4789, 0.4971, 0.6487], ["O", 0.1627, 0.822, 0.6461], ["O", 0.871, 0.9688, 0.8507], ["O", 0.0302, 0.0036, 0.9667], ["O", 0.4799, 0.0034, 0.9611], ["Ho", 0.938, 0.3126, 0.9359], ["O", 0.1492, 0.3364, 0.9622], ["O", 0.6783, 0.8488, 0.9609], ["O", 0.3215, 0.3028, 0.7698], ["Ho", 0.5021, 0.8559, 0.9312], ["O", 0.009, 0.7931, 0.7008], ["O", 0.2762, 0.6264, 0.7964], ["Ho", 0.7172, 0.5168, 0.9345], ["O", 0.972, 0.173, 0.7121], ["O", 0.5344, 0.907, 0.7581], ["Hf", 0.0016, 0.4377, 0.7352], ["O", 0.8317, 0.2749, 0.7575], ["O", 0.1206, 0.2421, 0.8312], ["Hf", 0.1256, 0.6706, 0.9333], ["O", 0.8341, 0.1635, 0.6485], ["O", 0.6198, 0.1951, 0.8408], ["O", 0.0953, 0.719, 0.8525], ["O", 0.0756, 0.9776, 0.9093], ["O", 0.2876, 0.8249, 0.9089], ["Ho", 0.2805, 0.027, 0.9335], ["O", 0.7922, 0.8677, 0.725], ["O", 0.3321, 0.6716, 0.6466], ["O", 0.5447, 0.2465, 0.7083]]}, "structure_after_r2scan": {"lattice_angstrom": [[9.228, 5.328, 0.0], [-9.228, 5.328, 0.0], [0.0, 0.0, 44.841]], "sites_fractional": [["Si", 0.9978, 0.4968, 0.6025], ["Si", 0.1645, 0.8326, 0.6107], ["Si", 0.0025, 0.9987, 0.6132], ["Si", 0.1676, 0.3331, 0.6119], ["Si", 0.3323, 0.6652, 0.6107], ["Si", 0.332, 0.1647, 0.6128], ["Si", 0.4957, 0.4978, 0.6133], ["Si", 0.6643, 0.8337, 0.6132], ["Si", 0.5, 0.0024, 0.6103], ["Si", 0.6631, 0.3288, 0.6107], ["Si", 0.8321, 0.6629, 0.614], ["Si", 0.8308, 0.1621, 0.6126], ["C", 0.1655, 0.6652, 0.5966], ["C", 0.3316, 0.9985, 0.5969], ["C", 0.1657, 0.166, 0.598], ["C", 0.3324, 0.4994, 0.5973], ["C", 0.4987, 0.8328, 0.5973], ["C", 0.4985, 0.3329, 0.5979], ["C", 0.6657, 0.6655, 0.5997], ["C", 0.8338, 0.9979, 0.5985], ["C", 0.668, 0.1663, 0.5968], ["C", 0.8306, 0.498, 0.597], ["C", 0.9968, 0.8303, 0.5981], ["C", 0.9981, 0.3294, 0.5975], ["Si", 0.1671, 0.667, 0.5539], ["Si", 0.3329, 0.0003, 0.5552], ["Si", 0.1668, 0.1664, 0.5558], ["Si", 0.3341, 0.4997, 0.5553], ["Si", 0.5003, 0.833, 0.5553], ["Si", 0.4989, 0.3329, 0.5557], ["Si", 0.6668, 0.667, 0.5563], ["Si", 0.8331, 0.9991, 0.5559], ["Si", 0.6666, 0.1661, 0.5551], ["Si", 0.8323, 0.5, 0.5542], ["Si", 0.9987, 0.8332, 0.5557], ["Si", 0.9994, 0.3315, 0.5543], ["C", 0.1667, 0.5, 0.5411], ["C", 0.3333, 0.8333, 0.5411], ["C", 0.1667, 1.0, 0.5411], ["C", 0.3333, 0.3333, 0.5411], ["C", 0.5, 0.6667, 0.5411], ["C", 0.5, 0.1667, 0.5411], ["C", 0.6667, 0.5, 0.5411], ["C", 0.8333, 0.8333, 0.5411], ["C", 0.6667, 1.0, 0.5411], ["C", 0.8333, 0.3333, 0.5411], ["C", 0.0, 0.6667, 0.5411], ["C", 0.0, 0.1667, 0.5411], ["Si", 0.1667, 0.5, 0.4988], ["Si", 0.3333, 0.8333, 0.4988], ["Si", 0.1667, 1.0, 0.4988], ["Si", 0.3333, 0.3333, 0.4988], ["Si", 0.5, 0.6667, 0.4988], ["Si", 0.5, 0.1667, 0.4988], ["Si", 0.6667, 0.5, 0.4988], ["Si", 0.8333, 0.8333, 0.4988], ["Si", 0.6667, 1.0, 0.4988], ["Si", 0.8333, 0.3333, 0.4988], ["Si", 0.0, 0.6667, 0.4988], ["Si", 0.0, 0.1667, 0.4988], ["C", 0.1667, 0.6667, 0.4848], ["C", 0.3333, 0.0, 0.4848], ["C", 0.1667, 0.1667, 0.4848], ["C", 0.3333, 0.5, 0.4848], ["C", 0.5, 0.8333, 0.4848], ["C", 0.5, 0.3333, 0.4848], ["C", 0.6667, 0.6667, 0.4848], ["C", 0.8333, 0.0, 0.4848], ["C", 0.6667, 0.1667, 0.4848], ["C", 0.8333, 0.5, 0.4848], ["C", 0.0, 0.8333, 0.4848], ["C", 0.0, 0.3333, 0.4848], ["Si", 0.1667, 0.6667, 0.4427], ["Si", 0.3333, 0.0, 0.4427], ["Si", 0.1667, 0.1667, 0.4427], ["Si", 0.3333, 0.5, 0.4427], ["Si", 0.5, 0.8333, 0.4427], ["Si", 0.5, 0.3333, 0.4427], ["Si", 0.6667, 0.6667, 0.4427], ["Si", 0.8333, 0.0, 0.4427], ["Si", 0.6667, 0.1667, 0.4427], ["Si", 0.8333, 0.5, 0.4427], ["Si", 0.0, 0.8333, 0.4427], ["Si", 0.0, 0.3333, 0.4427], ["C", 1.0, 0.5, 0.4288], ["C", 0.1667, 0.8333, 0.4288], ["C", 0.0, 0.0, 0.4288], ["C", 0.1667, 0.3333, 0.4288], ["C", 0.3333, 0.6667, 0.4288], ["C", 0.3333, 0.1667, 0.4288], ["C", 0.5, 0.5, 0.4288], ["C", 0.6667, 0.8333, 0.4288], ["C", 0.5, 1.0, 0.4288], ["C", 0.6667, 0.3333, 0.4288], ["C", 0.8333, 0.6667, 0.4288], ["C", 0.8333, 0.1667, 0.4288], ["Si", 1.0, 0.5, 0.3865], ["Si", 0.1667, 0.8333, 0.3865], ["Si", 0.0, 0.0, 0.3865], ["Si", 0.1667, 0.3333, 0.3865], ["Si", 0.3333, 0.6667, 0.3865], ["Si", 0.3333, 0.1667, 0.3865], ["Si", 0.5, 0.5, 0.3865], ["Si", 0.6667, 0.8333, 0.3865], ["Si", 0.5, 1.0, 0.3865], ["Si", 0.6667, 0.3333, 0.3865], ["Si", 0.8333, 0.6667, 0.3865], ["Si", 0.8333, 0.1667, 0.3865], ["C", 0.1667, 0.6667, 0.3725], ["C", 0.3333, 0.0, 0.3725], ["C", 0.1667, 0.1667, 0.3725], ["C", 0.3333, 0.5, 0.3725], ["C", 0.5, 0.8333, 0.3725], ["C", 0.5, 0.3333, 0.3725], ["C", 0.6667, 0.6667, 0.3725], ["C", 0.8333, 0.0, 0.3725], ["C", 0.6667, 0.1667, 0.3725], ["C", 0.8333, 0.5, 0.3725], ["C", 0.0, 0.8333, 0.3725], ["C", 0.0, 0.3333, 0.3725], ["H", 0.1667, 0.6667, 0.3486], ["H", 0.3333, 0.0, 0.3486], ["H", 0.1667, 0.1667, 0.3486], ["H", 0.3333, 0.5, 0.3486], ["H", 0.5, 0.8333, 0.3486], ["H", 0.5, 0.3333, 0.3486], ["H", 0.6667, 0.6667, 0.3486], ["H", 0.8333, 0.0, 0.3486], ["H", 0.6667, 0.1667, 0.3486], ["H", 0.8333, 0.5, 0.3486], ["H", 0.0, 0.8333, 0.3486], ["H", 0.0, 0.3333, 0.3486], ["Si", 0.9981, 0.4977, 0.0006], ["Si", 0.1653, 0.8314, 0.0005], ["Si", 0.0083, 0.004, 0.0029], ["Si", 0.1631, 0.3311, 0.9996], ["Si", 0.3323, 0.6651, 0.9981], ["Si", 0.3355, 0.1732, 0.9997], ["Si", 0.5048, 0.5012, 0.9977], ["Si", 0.6716, 0.8368, 0.9983], ["Si", 0.4965, 0.003, 0.9981], ["Si", 0.6694, 0.3359, 0.9989], ["Si", 0.8382, 0.6744, 0.9998], ["Si", 0.827, 0.1612, 0.0012], ["C", 0.1678, 0.6652, 0.0135], ["C", 0.3315, 0.0012, 0.0133], ["C", 0.1706, 0.1723, 0.0152], ["C", 0.3348, 0.5002, 0.0119], ["C", 0.5007, 0.8348, 0.0113], ["C", 0.5036, 0.337, 0.0135], ["C", 0.6677, 0.669, 0.0128], ["C", 0.8353, 0.9987, 0.0145], ["C", 0.6627, 0.1664, 0.0137], ["C", 0.8351, 0.5041, 0.0135], ["C", 0.0029, 0.8341, 0.0153], ["C", 0.9971, 0.3311, 0.0141], ["Si", 0.1671, 0.6663, 0.0559], ["Si", 0.3331, 0.0004, 0.0557], ["Si", 0.1677, 0.1682, 0.0565], ["Si", 0.3339, 0.5, 0.0552], ["Si", 0.5002, 0.8335, 0.055], ["Si", 0.5008, 0.3343, 0.0556], ["Si", 0.6666, 0.6668, 0.0554], ["Si", 0.8332, 0.9991, 0.0563], ["Si", 0.665, 0.1665, 0.0558], ["Si", 0.8333, 0.5007, 0.0558], ["Si", 0.0004, 0.8329, 0.0567], ["Si", 0.9994, 0.3327, 0.0561], ["C", 0.1667, 0.5, 0.0701], ["C", 0.3333, 0.8333, 0.0701], ["C", 0.1667, 1.0, 0.0701], ["C", 0.3333, 0.3333, 0.0701], ["C", 0.5, 0.6667, 0.0701], ["C", 0.5, 0.1667, 0.0701], ["C", 0.6667, 0.5, 0.0701], ["C", 0.8333, 0.8333, 0.0701], ["C", 0.6667, 1.0, 0.0701], ["C", 0.8333, 0.3333, 0.0701], ["C", 0.0, 0.6667, 0.0701], ["C", 0.0, 0.1667, 0.0701], ["Si", 0.1667, 0.5, 0.1123], ["Si", 0.3333, 0.8333, 0.1123], ["Si", 0.1667, 1.0, 0.1123], ["Si", 0.3333, 0.3333, 0.1123], ["Si", 0.5, 0.6667, 0.1123], ["Si", 0.5, 0.1667, 0.1123], ["Si", 0.6667, 0.5, 0.1123], ["Si", 0.8333, 0.8333, 0.1123], ["Si", 0.6667, 1.0, 0.1123], ["Si", 0.8333, 0.3333, 0.1123], ["Si", 0.0, 0.6667, 0.1123], ["Si", 0.0, 0.1667, 0.1123], ["C", 0.1667, 0.6667, 0.1264], ["C", 0.3333, 0.0, 0.1264], ["C", 0.1667, 0.1667, 0.1264], ["C", 0.3333, 0.5, 0.1264], ["C", 0.5, 0.8333, 0.1264], ["C", 0.5, 0.3333, 0.1264], ["C", 0.6667, 0.6667, 0.1264], ["C", 0.8333, 0.0, 0.1264], ["C", 0.6667, 0.1667, 0.1264], ["C", 0.8333, 0.5, 0.1264], ["C", 0.0, 0.8333, 0.1264], ["C", 0.0, 0.3333, 0.1264], ["Si", 0.1667, 0.6667, 0.1685], ["Si", 0.3333, 0.0, 0.1685], ["Si", 0.1667, 0.1667, 0.1685], ["Si", 0.3333, 0.5, 0.1685], ["Si", 0.5, 0.8333, 0.1685], ["Si", 0.5, 0.3333, 0.1685], ["Si", 0.6667, 0.6667, 0.1685], ["Si", 0.8333, 0.0, 0.1685], ["Si", 0.6667, 0.1667, 0.1685], ["Si", 0.8333, 0.5, 0.1685], ["Si", 0.0, 0.8333, 0.1685], ["Si", 0.0, 0.3333, 0.1685], ["C", 1.0, 0.5, 0.1824], ["C", 0.1667, 0.8333, 0.1824], ["C", 0.0, 0.0, 0.1824], ["C", 0.1667, 0.3333, 0.1824], ["C", 0.3333, 0.6667, 0.1824], ["C", 0.3333, 0.1667, 0.1824], ["C", 0.5, 0.5, 0.1824], ["C", 0.6667, 0.8333, 0.1824], ["C", 0.5, 1.0, 0.1824], ["C", 0.6667, 0.3333, 0.1824], ["C", 0.8333, 0.6667, 0.1824], ["C", 0.8333, 0.1667, 0.1824], ["Si", 1.0, 0.5, 0.2246], ["Si", 0.1667, 0.8333, 0.2246], ["Si", 0.0, 0.0, 0.2246], ["Si", 0.1667, 0.3333, 0.2246], ["Si", 0.3333, 0.6667, 0.2246], ["Si", 0.3333, 0.1667, 0.2246], ["Si", 0.5, 0.5, 0.2246], ["Si", 0.6667, 0.8333, 0.2246], ["Si", 0.5, 1.0, 0.2246], ["Si", 0.6667, 0.3333, 0.2246], ["Si", 0.8333, 0.6667, 0.2246], ["Si", 0.8333, 0.1667, 0.2246], ["C", 0.1667, 0.6667, 0.2387], ["C", 0.3333, 0.0, 0.2387], ["C", 0.1667, 0.1667, 0.2387], ["C", 0.3333, 0.5, 0.2387], ["C", 0.5, 0.8333, 0.2387], ["C", 0.5, 0.3333, 0.2387], ["C", 0.6667, 0.6667, 0.2387], ["C", 0.8333, 0.0, 0.2387], ["C", 0.6667, 0.1667, 0.2387], ["C", 0.8333, 0.5, 0.2387], ["C", 0.0, 0.8333, 0.2387], ["C", 0.0, 0.3333, 0.2387], ["H", 0.1667, 0.6667, 0.2625], ["H", 0.3333, 0.0, 0.2625], ["H", 0.1667, 0.1667, 0.2625], ["H", 0.3333, 0.5, 0.2625], ["H", 0.5, 0.8333, 0.2625], ["H", 0.5, 0.3333, 0.2625], ["H", 0.6667, 0.6667, 0.2625], ["H", 0.8333, 0.0, 0.2625], ["H", 0.6667, 0.1667, 0.2625], ["H", 0.8333, 0.5, 0.2625], ["H", 0.0, 0.8333, 0.2625], ["H", 0.0, 0.3333, 0.2625], ["O", 0.166, 0.346, 0.6477], ["O", 0.2464, 0.0812, 0.7265], ["O", 0.5143, 0.5064, 0.9604], ["Ho", 0.9889, 0.4693, 0.8714], ["Ho", 0.6347, 0.4679, 0.6798], ["Ho", 0.8473, 0.9879, 0.6797], ["Ho", 0.0985, 0.1235, 0.8793], ["O", 0.1354, 0.385, 0.7566], ["O", 0.7692, 0.752, 0.9059], ["O", 0.3258, 0.8809, 0.697], ["O", 0.8541, 0.7753, 0.7915], ["O", 0.9325, 0.4401, 0.8231], ["O", 0.9379, 0.0887, 0.9138], ["O", 0.6796, 0.4741, 0.7858], ["O", 0.6335, 0.0038, 0.7027], ["O", 0.134, 0.9658, 0.848], ["Ho", 0.2027, 0.9931, 0.6808], ["Hf", 0.625, 0.1855, 0.8823], ["O", 0.0008, 0.4935, 0.9637], ["O", 0.3251, 0.6603, 0.9598], ["O", 0.8335, 0.2818, 0.8951], ["Ho", 0.4505, 0.037, 0.7342], ["O", 0.8472, 0.6973, 0.9631], ["Ho", 0.8798, 0.7129, 0.7434], ["O", 0.63, 0.3762, 0.8921], ["Hf", 0.2892, 0.4821, 0.6799], ["Ho", 0.036, 0.6411, 0.6785], ["O", 0.4502, 0.452, 0.8261], ["Hf", 0.1608, 0.2115, 0.7392], ["O", 0.5081, 0.6265, 0.7783], ["Ho", 0.7208, 0.3003, 0.7991], ["O", 0.9974, 0.083, 0.77], ["O", 0.6097, 0.9542, 0.8897], ["O", 0.9464, 0.6012, 0.9072], ["Ho", 0.5106, 0.3526, 0.7503], ["O", 0.4888, 0.6338, 0.8953], ["Ho", 0.7171, 0.2226, 0.6818], ["O", 0.5876, 0.7877, 0.8293], ["O", 0.5289, 0.1809, 0.77], ["Ho", 0.8054, 0.0572, 0.7488], ["O", 0.0082, 0.5996, 0.7579], ["O", 0.2911, 0.3112, 0.8968], ["Hf", 0.6639, 0.8108, 0.8725], ["O", 0.3293, 0.8596, 0.8135], ["Ho", 0.9979, 0.9966, 0.8148], ["Ho", 0.2422, 0.3826, 0.8033], ["Hf", 0.4684, 0.8509, 0.6748], ["O", 0.6569, 0.8462, 0.6498], ["O", 0.6612, 0.5652, 0.7248], ["Ho", 0.4907, 0.446, 0.8718], ["O", 0.7096, 0.6356, 0.8523], ["O", 0.682, 0.3495, 0.9628], ["O", 0.5118, 0.0136, 0.6465], ["O", 0.325, 0.3704, 0.7105], ["Ho", 0.9409, 0.7668, 0.874], ["O", 0.6704, 0.3326, 0.6469], ["O", 0.4112, 0.0821, 0.8917], ["O", 0.3285, 0.1558, 0.6483], ["O", 0.1398, 0.5191, 0.699], ["Ho", 0.0914, 0.6454, 0.8057], ["O", 0.4522, 0.6754, 0.6961], ["Ho", 0.293, 0.904, 0.8596], ["O", 0.8076, 0.1419, 0.9657], ["Ho", 0.3249, 0.4652, 0.9319], ["Ho", 0.5717, 0.7133, 0.7346], ["O", 0.859, 0.441, 0.6995], ["O", 0.1609, 0.8169, 0.9635], ["O", 0.0082, 0.9934, 0.6499], ["Hf", 0.648, 0.6171, 0.8091], ["O", 0.1345, 0.4883, 0.91], ["O", 0.8303, 0.6344, 0.6502], ["O", 0.3376, 0.183, 0.9638], ["Hf", 0.8866, 0.9088, 0.9366], ["Hf", 0.449, 0.7765, 0.7989], ["O", 0.4839, 0.4948, 0.6501], ["O", 0.1592, 0.8182, 0.6466], ["O", 0.8718, 0.9319, 0.8566], ["O", 0.0313, 0.0069, 0.9673], ["O", 0.4764, 0.9951, 0.961], ["Ho", 0.9521, 0.2808, 0.9353], ["O", 0.1532, 0.3303, 0.9628], ["O", 0.6834, 0.8467, 0.9607], ["O", 0.306, 0.2771, 0.7718], ["Ho", 0.5013, 0.8493, 0.9324], ["O", 0.0142, 0.7895, 0.7041], ["O", 0.2584, 0.5936, 0.8044], ["Ho", 0.7152, 0.5146, 0.9336], ["O", 0.9643, 0.1687, 0.7126], ["O", 0.5493, 0.8939, 0.7609], ["Hf", 0.9982, 0.4301, 0.7364], ["O", 0.8243, 0.2663, 0.7574], ["O", 0.1004, 0.2153, 0.8345], ["Hf", 0.1225, 0.6516, 0.9332], ["O", 0.8348, 0.1607, 0.649], ["O", 0.622, 0.1818, 0.8399], ["O", 0.0889, 0.6944, 0.8538], ["O", 0.0686, 0.9312, 0.9093], ["O", 0.2895, 0.8099, 0.9099], ["Ho", 0.2858, 0.0148, 0.9341], ["O", 0.7923, 0.8651, 0.7244], ["O", 0.3252, 0.6687, 0.6472], ["O", 0.5525, 0.2478, 0.7076]]}, "definitions": "The barrier for holes is the channel's valence edge less the insulator's, and that for electrons is the insulator's conduction edge less the channel's. By our own rule, the glass's valence edge passes over one filled level for every 20 anions, which in oxides usually puts it 0.2 to 0.7 eV under the highest, and with nitrogen can put it further. Its conduction edge passes over up to as many empty levels that are spread over fewer than ten atoms.", "run_times": ["r²SCAN and HSE06 on the channel's crystal in our DFT code (8 atoms): 8 s on 16 vCPUs (Intel Xeon).", "melt, quench and vibrations of the glass with PET-MAD, 6 runs (98 atoms): 1,692 to 2,451 s each on 4 vCPUs (AMD EPYC).", "r²SCAN relaxation of the glass in our DFT code, 6 runs (98 atoms): 206 to 515 s each on 16 vCPUs (Intel Xeon).", "levels of the glass in our DFT code, once with HSE06 and twice with dielectric-dependent PBE0, 6 runs (98 atoms): 301 to 1,038 s each on 16 vCPUs (AMD EPYC, Intel Xeon).", "melt and quench of the insulator on the channel with PET-MAD, 10 runs (270 atoms): 1,234 to 2,832 s each on 16 vCPUs (AMD EPYC).", "r²SCAN relaxation of the stack in our DFT code, 10 runs (366 atoms): 221 to 665 s each on 16 vCPUs (AMD EPYC, Intel Xeon)."]}